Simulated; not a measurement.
{"formula": "HfAu5", "space_group": "C2/m", "property": "plasma frequency and Fermi velocity", "method": {"name": "r²SCAN", "program": "The DFT code and BoltzTraP2 26.3.1", "known_error": "In our tests on 28 metals, its plasma frequencies missed the measured ones by 13% in the median and were mostly too high, most of all in the magnets Fe and FeSn, at 1.7 and 2.6 times the measured."}, "notes": ["BoltzTraP2 interpolated the bands from 1418 irreducible k-points. The sums over the Fermi surface are at 300 K, without spin–orbit coupling. The plasma frequency is Drude's, unscreened. All electrons are taken to have one mean free path λ, which isn't calculated. Correlations that make electrons heavier are left out."], "values": {"plasma_frequency_eV": 5.1, "rms_fermi_velocity_1e5_m_per_s": 6.61, "resistivity_times_mean_free_path_1e-16_ohm_m2": 13.3, "lowest_plasma_frequency_eV": 4.6, "highest_plasma_frequency_eV": 5.78, "resistivity_times_mean_free_path_along_best_axis_1e-16_ohm_m2": 11.0, "resistivity_times_mean_free_path_along_worst_axis_1e-16_ohm_m2": 16.5}, "structure": {"cell": {"a": 9.264, "b": 3.925, "c": 6.234, "beta": 107.13}, "sites": [["Hf", "2a", 0, 0, 0], ["Au", "2c", 0, 0, 0.5], ["Au", "4i", 0.3296, 0, 0.1627], ["Au", "4i", 0.3438, 0, 0.6743]], "relaxed_in": "r²SCAN", "starting_structure": "a calculated one from the Alexandria database"}, "ground_state": {"method": "r²SCAN", "program": "dft", "energy_above_hull_meV_per_atom": 64, "magnetic_order": "none"}, "notes_on_the_results": {"notes": ["The plasma frequency is 5.78 eV at 6° from the normal to the ab plane, 4.84 along b and 4.60 at 6° from a, with a root mean square of 5.10. On their own k-mesh, these sums have 0.41 states per eV and atom at the Fermi level.", "The resistivity times λ is 11.0 × 10⁻¹⁶ Ω m² at 9° from the normal to the ab plane, 13.7 along b and 16.5 at 9° from a, with a harmonic mean of 13.3."]}, "run_times": {"this_property": ["r²SCAN single point with band energies, 5 runs (6 atoms, 480 k-points): from 9 s (bands at 518 k-points) to 21 s (bands at 1,418 k-points) on 16 vCPUs (AMD EPYC), summing to 74 s.", "BoltzTraP2, band interpolation and Boltzmann transport, 3 runs (6 atoms, 4 bands): from 8 s (218 irreducible k-points) to 14 s (1,418 irreducible k-points) on 4 vCPUs (AMD EPYC), summing to 31 s.", "Together these used 22 vCPU-minutes."]}}